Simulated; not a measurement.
{"formula": "Pb2LuAl3O8", "space_group": "Pn-3m", "property": "dielectric response", "method": {"name": "r²SCAN perturbation theory, at 0 K", "program": "dft", "known_error": "In our tests of r²SCAN on salts of Pb or Bi, without spin–orbit coupling, no electronic permittivity under 10 was compared with a measurement."}, "notes": ["The indices and the reflectance, at normal incidence, hold well below the gap and above the vibrations, and the polarisability is by Clausius and Mossotti's relation.", "Tensors have x along a and y in the plane of a and b, and a Born tensor is that of the atom at its site's listed position, with a row for each direction of the field. An element's sites are numbered in the structure's order.", "The listed frequencies are harmonic, at Γ and transverse, with each degenerate set given once, and a negative one is imaginary. Stability away from Γ wasn't calculated.", "The remaining notes are on the crystal's structure and ground state.", "The gap in r²SCAN is typically 20 to 30% too narrow, by our tests.", "With spin–orbit coupling a gap in r²SCAN is usually too narrow, so it needn't be nearer the real one than the gap without."], "caution": "The crystal's structure or ground state is in some doubt; see the notes after the results.", "values": {"static_permittivity": null, "electronic_permittivity": 3.7, "ionic_permittivity": null, "refractive_index": 1.92, "principal_refractive_indices": [1.922, 1.922, 1.922], "birefringence": 0.0, "reflectance_below_the_gap": 0.1, "electronic_polarisability_Å3_per_formula_unit": 23.5, "static_permittivity_tensor": null, "electronic_permittivity_tensor": [[3.7, 0, 0], [0, 3.7, 0], [0, 0, 3.7]], "born_charges_e": [{"site": "Pb", "mean": 2.74, "tensor": [[2.74, 0.46, 0.46], [0.46, 2.74, 0.46], [0.46, 0.46, 2.74]]}, {"site": "Lu", "mean": 3.94, "tensor": [[3.94, 0.4, 0.4], [0.4, 3.94, 0.4], [0.4, 0.4, 3.94]]}, {"site": "Al", "mean": 2.57, "tensor": [[1.87, 0, 0], [0, 2.92, 0.21], [0, 0.21, 2.92]]}, {"site": "O1", "mean": -2.51, "tensor": [[-2.51, -0.2, -0.2], [-0.2, -2.51, -0.2], [-0.2, -0.2, -2.51]]}, {"site": "O2", "mean": -2.02, "tensor": [[-2.01, 0.22, 0.06], [0.22, -2.01, 0.06], [0.14, 0.14, -2.03]]}], "infrared_active_frequencies_cm-1": [-47, 62, 64, 89, 153, 203, 267, 330, 383, 395, 583, 678, 920], "permittivity_that_each_adds": null, "other_optical_frequencies_cm-1": [-97, 37, 40, 40, 54, 61, 80, 81, 87, 107, 109, 115, 147, 158, 165, 176, 180, 189, 192, 234, 252, 267, 268, 270, 297, 313, 315, 318, 329, 345, 370, 382, 383, 396, 397, 420, 423, 466, 473, 486, 513, 530, 554, 557, 599, 683, 869, 895, 942, 945, 957, 969, 981, 1008, 1014], "highest_polar_longitudinal_frequency_cm-1": 966}, "structure": {"origin_choice": 2, "cell": {"a": 9.404}, "sites": [["Pb", "8e", 0.3845, 0.3845, 0.3845], ["Lu", "4b", 0, 0, 0], ["Al", "12f", 0.5, 0.25, 0.75], ["O", "8e", 0.1363, 0.1363, 0.1363], ["O", "24k", 0.0901, 0.0901, 0.7654]], "relaxed_in": "r²SCAN", "starting_structure": "a measured one from the Crystallography Open Database"}, "ground_state": {"method": "r²SCAN", "program": "dft", "energy_above_hull_meV_per_atom": 54, "magnetic_order": "none"}, "notes_on_the_results": {"notes": ["The static permittivity is too unsure to count as a result. A vibration at Γ is imaginary, at 97i cm⁻¹, so in r²SCAN the crystal would distort, unless zero-point motion or heat holds it. The ions' response holds only at a minimum. Moving the atoms along the vibration at 97i cm⁻¹ would lower the space group to P-43m. From the electrons and the real vibrations alone, the static permittivity would be 25.8.", "The lowest optical vibration's kinetic energy is 97% O, and the highest one's 78% O and 21% Al.", "By site, the lowest vibration's kinetic energy is 97% O2.", "The structure's symmetry forbids piezoelectricity.", "The remaining notes are on the crystal's structure and ground state.", "The ground state's band edges weren't searched for again with spin–orbit coupling, so its gap with that may be too wide."]}, "run_times": {"this_property": ["r²SCAN DFPT Γ-point phonons, permittivity and Born charges with their ground state (56 atoms, 3×3×3 k-mesh, further k-points of its own for the field's response): 6.0 min on 16 vCPUs (Intel Xeon)."]}}